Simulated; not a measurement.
{"formula": "CsNa2CeBr6", "space_group": "R3", "property": "relaxed structure and formation energy", "method": {"name": "r²SCAN+U (U = 1 eV on Ce)", "program": "dft", "known_error": "On oxides and halides of Ce and uranium in our tests, it missed measured formation enthalpies by 0.04 eV per atom on average."}, "notes": ["A learned potential took the relaxation's first steps, and DFT finished it. No distortion of lower symmetry was looked for, except any that an order of spins or orbitals brings, so the crystal may be unstable against one.", "The hull is built from a list of measured and predicted phases of these elements, in the same method. Most of those were relaxed by a learned potential and then loosely by DFT, which in a few left the potential's cell as it was.", "The energies of the metals with a U, and of O₂, F₂ and Cl₂, each have a shift that is fitted to measured formation enthalpies.", "A label such as Na1 counts that element's sites, in the structure's order.", "The formation energy is relative to bcc Cs, bcc Na, Ce's fitted energy and solid Br₂.", "Our list of phases has no other structure of this formula, so none was compared.", "The electrons with a U may settle in several states, and this is the lowest that a search found in this cell. The moment on Ce is the spin alone, without the orbital moment, which opposes the spin and is usually larger.", "In our tests on UO₂, CeO₂ and CeF₃, the gap in r²SCAN+U was about 1 to 3 eV too narrow (against the measured gaps in Chen and Kaltsoyannis, J. Phys. Chem. C 126, 11426, 2022; Lukens et al., Chemical Science, 2023; and Itoh et al., Journal of Luminescence, 2009).", "r²SCAN+U can choose the wrong magnetic order, or give one to a crystal that really has none."], "caution": "Some of these results are doubtful; see the notes after them.", "values": {"formation_energy_eV_per_atom": -2.019, "energy_above_hull_meV_per_atom": 37, "band_gap_eV": 2.14, "gap_is_direct": true, "least_direct_gap_eV": 2.14, "density_g_per_cm3": 3.68, "volume_Å3_per_atom": 36.0, "magnetic_order": "ferromagnetic", "kind_of_order_is_decided_in_this_method": false, "net_moment_μB_per_formula_unit": 1.0, "dimensions_of_bonding": 3, "is_polar": true, "nearest_neighbours_Å": {"Na–Br": 2.92, "Ce–Br": 2.93, "Cs–Br": 3.52}, "neighbours": {"Cs": "9 Br (3 at 3.52, 3 at 3.82 and 3 at 4.35 Å) [3 more Br at 4.90 Å]", "Na1": "6 Br (3 at 2.92 and 3 at 3.03 Å) [NaBr₆ octahedron, angles 79 to 101°]", "Na2": "6 Br (3 at 2.98 and 3 at 3.05 Å) [NaBr₆ octahedron, angles 77 to 103°]", "Ce": "6 Br (3 at 2.93 and 3 at 2.95 Å) [CeBr₆ octahedron, angles 80 to 101°]", "Br1": "1 Ce at 2.95 Å, 2 Na at 2.98 and 3.03 Å and 1 Cs at 3.82 Å", "Br2": "2 Na at 2.92 and 3.05 Å, 1 Ce at 2.93 Å and 2 Cs at 3.52 and 4.35 Å"}, "lowest_mixture_of_other_formulas": [{"formula": "NaBr", "space_group": "Fm-3m", "share_of_atoms": 0.333, "formation_energy_eV_per_atom": -1.807, "structure_is_from": "the Materials Project"}, {"formula": "CsCe2Br7", "space_group": "Pnma", "share_of_atoms": 0.333, "formation_energy_eV_per_atom": -2.243}, {"formula": "Cs2NaCeBr6", "space_group": "Fm-3m", "share_of_atoms": 0.333, "formation_energy_eV_per_atom": -2.119, "structure_is_by_analogy": true}], "energy_above_that_mixture_meV_per_atom": 37}, "structure": {"cell": {"a": 7.704, "c": 21.013}, "sites": [["Cs", "3a", 0, 0, 0], ["Na", "3a", 0, 0, 0.2121], ["Na", "3a", 0, 0, 0.7297], ["Ce", "3a", 0, 0, 0.5361], ["Br", "9b", -0.0012, 0.3314, 0.1348], ["Br", "9b", 0.1175, 0.7728, 0.2955]], "relaxed_in": "r²SCAN+U (U = 1 eV on Ce)", "before_relaxation": {"source": "a calculated one from the Alexandria database", "space_group": "R3", "cell": {"a": 7.801, "c": 21.31}, "sites": [["Cs", "3a", 0, 0, 0], ["Na", "3a", 0, 0, 0.2096], ["Na", "3a", 0, 0, 0.7265], ["Ce", "3a", 0, 0, 0.5325], ["Br", "9b", 0.0039, 0.3364, 0.1314], ["Br", "9b", 0.1123, 0.7634, 0.2903]]}}, "notes_on_the_results": {"notes": ["Through its 6 Br, Na1 shares edges with 3 Ce, and corners with 6 Na (Na–Br–Na 130 to 162°). Through its 6 Br, Na2 shares a face with 1 Ce, and corners with 6 Na (Na–Br–Na 130 to 162°) and 3 Ce. Through its 6 Br, Ce shares a face with 1 Na, edges with 3 Na, and corners with 3 Na. That count leaves out Cs.", "The magnetic order is undecided, since the lowest states are too close to rank with confidence. The spins lie 7.7 Å or more apart and hardly couple, so they would be paramagnetic at all but the lowest temperatures.", "Occupations of the f shells' natural orbitals, out of 1 for each spin, with U = 1 eV on Ce: Ce, majority 1.00, 0.03 × 3, 0.01 × 3 and minority 0.02 × 3, 0.01 × 3, 0.00.", "The band gap is direct, at the zone-boundary point k = (0, 0.5, 1). Both edges of the gap belong to the majority spin. The valence bands are as high at the zone-boundary point k = (0.5, 0, 0.5), to within 0.01 eV. Here k is in the reciprocal axes of the conventional cell."]}, "run_times": {"relaxation_and_ground_state": ["The learned potential PET-MAD, first guess at the structure, which DFT may not use (10 atoms): 14 s on 4 vCPUs (AMD EPYC).", "r²SCAN+U single point, 8 runs: from 27 s (10 atoms, 3×3×3 k-mesh, light settings) to 2.6 min (10 atoms, 3×3×3 k-mesh, spin-polarised) on 4 vCPUs (Intel Xeon), summing to 6.8 min.", "r²SCAN+U single point, 2 runs (20 atoms, 16 k-points, spin-polarised, light settings): 27 s each on 16 vCPUs (Intel Xeon).", "r²SCAN+U search for the lowest filling of the orbitals, 2 runs (10 atoms, 2×2×2 k-mesh, spin-polarised, light settings): 38 s to 2.6 min each on 4 vCPUs (Intel Xeon).", "r²SCAN+U relaxation, 4 runs (spin-polarised): from 62 s (10 atoms, 5×5×5 k-mesh, 2 steps) to 4.9 min (20 atoms, 64 k-points, 2 steps) on 16 vCPUs (Intel Xeon), summing to 8.9 min.", "r²SCAN+U single point with band energies, 2 runs (10 atoms, 128 k-points, spin-polarised): 63 s (bands at 54 k-points) and 81 s (bands at 78 k-points) on 16 vCPUs (Intel Xeon).", "Together these used 3.9 vCPU-hours."]}}